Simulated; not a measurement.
{"formula": "Ag2SnSiS4", "space_group": "Pmn2_1", "property": "Bader charges", "method": {"name": "r²SCAN, with Bader's analysis of the density", "program": "our DFT code", "known_error": "In our tests on over 100 crystals, our DFT code's and VASP's mean charges of an element differed by 0.01 e in the median, and by about 0.3 e at most, in perchlorates, where our DFT code's match a calculation with all the electrons."}, "notes": ["Sites are numbered by element in the order of the structure's list, and are given only where an element's atoms differ by 0.05 e or more.", "A Bader charge is not an oxidation state: in a salt it's usually smaller, and in an alloy it also counts how the atoms share the space.", "Our own script averages the atoms' charges, and gives any maximum of the density on a bond between two like atoms of a non-metal or metalloid to those atoms.", "The values leave out spin–orbit coupling.", "The remaining notes are on the crystal's structure and ground state.", "r²SCAN puts Cu's and Ag's filled d levels too high, so such a compound's gap is typically 0.6 to 1.1 eV too narrow, and can close."], "structure": {"cell": {"a": 9.064, "b": 6.502, "c": 6.184}, "sites": [["Ag", "4b", 0.2521, 0.2034, 0], ["Sn", "2a", 0, 0.2665, 0.4628], ["Si", "2a", 0, 0.6645, 1.0016], ["S", "2a", 0, 0.3521, 0.8879], ["S", "2a", 0, 0.6562, 0.3525], ["S", "4b", 0.1954, 0.8149, 0.9045]], "relaxed_in": "r²SCAN", "starting_structure": "a calculated one from the Alexandria database"}, "values": {"mean_charges_e": {"Ag": 0.45, "Sn": 1.11, "Si": 2.66, "S": -1.17}, "charges_of_unlike_sites_e": {"S1": -1.15, "S2": -1.13, "S3": -1.2}, "mean_basin_volumes_Å3": {"Ag": 21.5, "Sn": 24.9, "Si": 5.9, "S": 27.1}}, "ground_state": {"method": "r²SCAN", "program": "our DFT code", "energy_above_hull_meV_per_atom": 11, "magnetic_order": "none"}, "run_times": {"this_property": ["Our DFT code, r²SCAN single point with Bader charges (16 atoms, 96 k-points): 51 s on 4 vCPUs (AMD EPYC)."]}}